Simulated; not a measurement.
{"formula": "KNpI6", "space_group": "C2/m", "property": "magnetic ordering temperature, exchange couplings and magnons", "method": {"name": "r²SCAN+rVV10 fit to collinear orders' energies, with a classical Monte Carlo", "program": "The DFT code and UppASD 6.0.2", "known_error": "Our tests had too few crystals with such spins to give its error."}, "notes": ["The couplings are from the energies of collinear orders, with the relaxed crystal held. 12 runs were made, in cells of up to 32 atoms. The k-meshes have 16 to 32 points.", "The Curie–Weiss temperature is much rougher than an ordering temperature, and can have the wrong sign where couplings compete.", "With the same couplings, quantum spins S would have mean-field and Curie–Weiss temperatures (S + 1)/S times as large as these classical ones.", "The remaining notes are on the crystal's structure and ground state.", "A partly filled 5f shell has several states in r²SCAN, and a calculation can end in one that is up to 0.1 eV per atom above the lowest, with another gap and another ranking of the magnetic orders.", "The ground state's moments on neptunium are the spins alone, without the orbital moments that spin–orbit coupling brings. The real moments on neptunium, and their order, may be quite different, or they may vanish.", "r²SCAN puts the filled 5f levels of neptunium too high and the empty ones too low, so the real gap may be much wider than r²SCAN's, as it was by 1.5 to 2 eV in our tests of three dioxides.", "r²SCAN+rVV10 can choose the wrong magnetic order, or give one to a crystal that really has none."], "caution": "Some of these results are doubtful; see the notes after them.", "values": {"neel_temperature_K": null}, "structure": {"cell": {"a": 8.399, "b": 12.164, "c": 7.423, "beta": 106.23}, "sites": [["K", "2a", 0, 0, 0], ["Np", "2d", 0, 0.5, 0.5], ["I", "4i", 0.2425, 0, 0.6947], ["I", "8j", 0.1827, 0.3269, 0.7499]], "relaxed_in": "r²SCAN+rVV10", "starting_structure": "a calculated one from the Alexandria database"}, "ground_state": {"method": "r²SCAN+rVV10", "program": "dft", "energy_above_hull_meV_per_atom": 119, "magnetic_order": "antiferromagnetic"}, "notes_on_the_results": {"notes": ["The fit is too poor for any of the figures below to be given as a value. Such a misfit comes from couplings of more than two spins, from orbitals that are filled differently in different orders, or from longer couplings than could be fitted.", "They are fitted to E = −Σ J e·e over pairs of unit vectors, so a positive J favours parallel spins. There are 3 couplings, out to 8.4 Å, which take in those of longer bonds. Of the couplings, 2 are too small to tell from none, and taken as none. The fit misses the energies by 17 meV per spin, where those energies span 72 meV per spin. The spins are Np 2.0 μB, as their shares of the net moment when all are parallel. Spin–orbit coupling is left out, and the functional describes the f moments of Np badly, so what follows may be far from the truth.", "The chief couplings in meV, each with the first atom's number of such neighbours and how their spins lie: Np–Np −7.42 (4 at 7.39 Å, opposed).", "All of one atom's couplings add up to: Np +29.7 meV. In such a sum each counts as positive where it favours this order. In the model, parallel spins lie 30 meV per spin above this order, with the structure held.", "In the model this order is stable against every small turn, so no spiral, canting or other order lies lower.", "In a classical Monte Carlo (UppASD) it orders at 47 K, against 115 K in mean field. In one direction its order has next to no stiffness, since its layers or chains are hardly coupled or since couplings cancel, and a lone layer or chain of such spins never quite orders. So the Monte Carlo's figure is only an estimate: the temperature at which the order spreads across the finite sample that was simulated, or across one of its layers. Whether and where the real crystal orders would depend on its anisotropy and on quantum fluctuations, which are left out. The Curie–Weiss temperature is −115 K for these classical spins.", "Magnons, by UppASD's linear spin-wave theory without anisotropy: their band is 30 meV wide, and long waves travel at 27 km/s in the fastest direction. The long waves' speed in the slowest direction couldn't be settled."]}, "run_times": {"this_property": ["r²SCAN+rVV10 single point, 12 runs (spin-polarised): from 47 s (16 atoms, 24 k-points) to 3.1 min (16 atoms, 30 k-points) on 16 vCPUs, summing to 24 min.", "UppASD, classical Heisenberg Monte Carlo temperature scan with the model's ground state and spin waves (2 spins and 4 couplings per cell, supercells of some thousands of spins): 51 s on 16 vCPUs (AMD EPYC).", "Together these used 6.5 vCPU-hours."]}}